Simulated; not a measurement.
{"formula": "Sn2S3", "space_group": "Pnma", "property": "point defect", "of": {"defect": "N on S's site", "site": ["S", "4c", 0.0199, 0.25, 0.3935]}, "method": {"name": "r²SCAN+rVV10 supercell at one k-point, searched from several starting structures in PBEsol, corrected for its size, and set against HSE06's band edges", "program": "VASP 6.6.1, with our DFT code for the band edges and the permittivity, and pydefect 0.10.1 for the correction", "known_error": "Twenty-four acceptors' levels were 0.26 eV from measured ones on average, and mostly too deep, and localised holes were up to 0.8 eV too deep; formation energies were 0.5 eV off for Schottky and Frenkel pairs, nearly all in halides, and a like calculation of neutral oxygen vacancies was 0.8 eV off."}, "notes": ["Charges from +1 to −1 were calculated, in a supercell of 60 atoms whose images lie 9.7 Å apart. There, at one mean-value k-point, away from Γ, VASP relaxed 47 defect structures with PBEsol, and then, with r²SCAN+rVV10, the best at each charge that the defect held. A relaxation stops, often at its first step in the second functional, once it is predicted to gain under 4 meV more in the first or 8 meV in the second, and that gain is counted. One that runs out of steps may have up to 50 meV left. The size correction (after Kumagai and Oba) uses a static permittivity of 16 to 21 by axis. Each of three sites of S had its own search through the charges. The numbers here are for the site S1, on which the defect costs least in r²SCAN+rVV10, to within 0.05 eV, at a charge of 0.", "N₂ is taken as no richer than at 1000 K and 1 bar, and all else is at 0 K."], "caution": "Some of these results are doubtful; see the notes after them.", "structure": {"cell": {"a": 8.974, "b": 3.758, "c": 14.084}, "sites": [["Sn", "4c", 0.0213, 0.25, 0.1682], ["Sn", "4c", 0.163, 0.25, 0.5517], ["S", "4c", 0.0199, 0.25, 0.3935], ["S", "4c", 0.1633, 0.25, 0.996], ["S", "4c", 0.2844, 0.25, 0.7122]], "relaxed_in": "r²SCAN+rVV10", "starting_structure": "a measured one from the Crystallography Open Database"}, "values": {"host_band_gap_eV": 1.24, "stable_charges": [1, 0, -1], "transition_levels": [{"charges": "+1/0", "above_valence_band_eV": null, "below_conduction_band_eV": null}, {"charges": "0/-1", "above_valence_band_eV": 0.39, "below_conduction_band_eV": 0.85, "kind": "hole localised at the defect"}], "formation_energy_with_fermi_level_at_valence_band_top_eV": {"+1": 2.56, "0": 2.6, "-1": 2.99}, "formation_energy_with_fermi_level_in_mid_gap_eV": 2.37, "growth_for_these_energies": {"favours_the_defect": "most", "chemical_potentials_from_elements_at_0_K_eV": {"N": -1.03, "S": -0.53}, "in_equilibrium_with": ["N₂ gas at 1000 K and 1 bar", "solid SnS from the Materials Project"]}, "unpaired_electrons": {"+1": 0, "0": 1, "-1": 0}}, "ground_state": {"method": "r²SCAN+rVV10", "program": "our DFT code", "energy_above_hull_meV_per_atom": 0, "magnetic_order": "none"}, "notes_on_the_results": {"notes": ["Aligned by the mean electrostatic potential, HSE06's valence-band top lies 0.24 eV below r²SCAN+rVV10's, and its conduction-band bottom 0.19 eV above r²SCAN+rVV10's, whose gap is 0.82 eV with the supercell's settings. These values leave out spin–orbit coupling, which hardly changes the ground state's gap. Unless it is said below, a deep level stays put while those edges move, so its depth changes by that edge's shift.", "With r²SCAN+rVV10, VASP also ran the states that are stable or nearly so in a larger supercell, of 120 atoms whose images lie 14.4 Å apart, but at a charge of +1, a carrier that was held in the first cell didn't stay localised there. So they all keep the first cell's energies, of which that state's is less sure than usual.", "The level (+1/0) isn't settled, since if the localised hole comes out too deep, it comes out too near the valence band. The crossing (+1/−1) doesn't depend on that, and lies 0.21 eV above the valence-band top. At the level (0/−1) the hole is localised on and around one Sn (one with 1 N and 2 S neighbours). Its energy is taken from the orbital that it empties, in the distorted cell with that orbital filled, since r²SCAN would spread it out, and moves with the valence-band top from r²SCAN to HSE06. In our tests holes that spread this far over their neighbours came out 0.2 to 0.3 eV too deep in a cell of the usual size.", "At a charge of −1, it has 4 Sn at 2.20 to 2.37 Å, where S had 3 Sn at 2.57 to 2.61 Å, and lies 0.3 Å off the site, and one Sn atom has moved 1.1 Å towards the defect's site. At a charge of +1, it has 4 Sn at 2.12 to 2.29 Å, where S had 3 Sn at 2.57 to 2.61 Å, and lies 0.3 Å off the site, and one Sn atom has moved 1.4 Å towards the defect's site. At a charge of 0 the defect has the localised hole. 30% of its orbital is on one Sn, with 31% in all on three S nearby. The Sn's bond to N, of 2.37 Å, shortens by 0.16 Å, and its 2 bonds to S, of 2.67 Å, shorten by 0.10 Å. The Sn moves 0.22 Å relative to those neighbours.", "The following capture's numbers are only for information, and aren't settled, since the carrier is loosely trapped, and in GaN such a one's emission came out 0.8 eV too low. At a charge of 0 the defect can capture an electron from the conduction-band bottom, which frees 0.86 eV. The atoms then move, by 3.4 amu^½ Å in mass-weighted distance, and give 0.36 eV to phonons, so the emission peaks at 0.49 eV. Of that relaxation, 0.09 eV is the correction for the cell's size, mostly for the ions' polarisation beyond it. The motion and its forces are only those within the cell. By the forces that set off that motion, the phonons' mean energy is 33 meV, and so the Huang–Rhys factor is 11. That makes the band 0.26 eV wide at half its height in the cold, and 0.34 eV at 300 K. The two states' parabolas cross 0.17 eV up, which is the classical barrier to capture without light. Any error in HSE06's gap passes into these energies.", "The levels on the other sites are only for information, and are from r²SCAN+rVV10's energies, counted from HSE06's valence-band top. On S3 it costs 0.35 eV more in mid-gap, and has (0/−1) at 0.35 eV. On S2 it costs 0.41 eV more in mid-gap, and has (0/−1) at 0.40 eV.", "These numbers aren't settled, and are only for information. Counted from the valence-band top, the runs put the level (+1/0) at 0.04 eV.", "The charge 0 is stable by only 0.17 eV, which is within this method's error, so it may not be stable at all. Only the nearest neighbours are listed, so longer bonds may be left out. An element's sites are numbered in the order in which the structure lists them.", "The remaining notes are on the crystal's structure and ground state.", "At its size, the gap in r²SCAN+rVV10 is typically 20 to 40% too narrow, by our tests, and can be under half the real one."]}, "run_times": {"this_property": ["Our DFT code, r²SCAN single point, 2 runs (20 atoms): 13 s (20 k-points) and 23 s (84 k-points) on 4 vCPUs (AMD EPYC).", "Our DFT code, r²SCAN single point with band energies, 3 runs (20 atoms, 48 k-points): from 8 s (bands at 18 k-points) to 13 s (bands at 75 k-points) on 16 vCPUs (AMD EPYC), summing to 31 s.", "Our DFT code, r²SCAN single point with band energies, 2 runs (20 atoms): 23 s (48 k-points, bands at 5 k-points) and 55 s (42 k-points, bands at 4 k-points) on 4 vCPUs (AMD EPYC).", "Our DFT code, HSE06 single point with band energies (20 atoms, 32 k-points, bands at 6 k-points): 1.7 min on 32 vCPUs (AMD EPYC).", "Our DFT code, r²SCAN DFPT Γ-point phonons, permittivity and Born charges with their ground state (20 atoms, 48 k-points, further k-points of its own for the field's response): 94 s on 16 vCPUs (AMD EPYC).", "pydefect, finite-size charge corrections, 101 runs: 2 to 5 s each on 4 vCPUs, summing to 4.2 min.", "Its runs, timed or not, include those on the perfect crystal, and any on an element, but not those behind its hull of competing phases."]}}